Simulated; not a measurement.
{"formula": "CaAlF5", "space_group": "C2/c", "property": "phonon spectrum", "method": {"name": "harmonic phonons by finite displacements in r²SCAN", "program": "The DFT code for the forces and phonopy 4.13 for the interpolation, with our own scripts for the force constants and sums", "known_error": "In our tests of r²SCAN on insulators without moments, the highest optical frequency at Γ, without any longitudinal shift, was typically 1.3% from the measured one (91 crystals) and the entropy at 298 K 1.2% (62), with nine in ten within about 6 and 4%, but one soft polar mode was 30% too low."}, "notes": ["The force constants are from frozen waves at 6 distinct wavevectors, on a superlattice that is at least 10 Å across.", "The LO–TO splitting is from Born charges and ε∞ found by perturbation theory with r²SCAN.", "The optical frequencies at Γ are without the shift of the longitudinal modes.", "The sums over the modes are given whether or not the crystal survives to each temperature, and leave out anharmonicity and thermal expansion.", "An instability between the calculated wavevectors could be missed, as could a weak one to a uniform strain.", "The Debye temperature is that of a Debye spectrum with the same mean frequency, and can lie far from the usual one, which rests on the sound waves.", "The dispersion's lines are in the reciprocal axes of the conventional cell, and run from Γ up to the wave that doubles the primitive cell. A point with * is interpolated, which is least sure for the lowest branches, and can make a real mode imaginary. At ζ = 0 the longitudinal modes have their shift for that direction.", "Wavevectors q are in the reciprocal axes of the conventional cell.", "The remaining notes are on the crystal's structure and ground state.", "The gap of a halide in r²SCAN is typically 25 to 35% too narrow, by our tests."], "structure": {"cell": {"a": 8.722, "b": 6.311, "c": 7.324, "beta": 114.95}, "sites": [["Ca", "4e", 0, 0.4553, 0.25], ["Al", "4a", 0, 0, 0], ["F", "4e", 0, 0.0598, 0.25], ["F", "8f", 0.0123, 0.2836, 0.9725], ["F", "8f", 0.2219, 0.0188, 0.6139]], "relaxed_in": "r²SCAN", "starting_structure": "a measured one from the Crystallography Open Database"}, "values": {"has_imaginary_modes": false, "highest_frequency_cm-1": 800, "optical_frequencies_at_gamma_cm-1": [47, 65, 76, 141, 154, 160, 165, 197, 201, 210, 221, 238, 239, 256, 262, 266, 275, 297, 300, 309, 322, 325, 335, 359, 369, 371, 420, 426, 428, 450, 465, 529, 536, 576, 577, 594, 626, 678, 699], "highest_longitudinal_frequency_at_gamma_cm-1": 800, "frequencies_at_zone_boundary_cm-1": {"q = (1/2, 1/2, 0)": [44, 79, 102, 104, 107, 134, 135, 146, 158, 179, 186, 190, 201, 224, 230, 231, 233, 246, 249, 258, 301, 306, 308, 324, 330, 337, 368, 401, 404, 405, 410, 426, 442, 484, 528, 534, 601, 607, 622, 623, 677, 754], "q = (1, 0, 0)": [55, 64, 68, 78, 104, 108, 136, 157, 163, 170, 195, 197, 208, 220, 225, 236, 251, 261, 263, 273, 298, 300, 300, 308, 326, 333, 363, 367, 374, 428, 433, 467, 473, 506, 529, 538, 577, 585, 603, 626, 698, 701], "q = (0, 0, 1/2)": [63, 63, 93, 93, 100, 100, 142, 142, 151, 151, 195, 195, 201, 201, 217, 217, 259, 259, 294, 294, 314, 314, 318, 318, 325, 325, 389, 389, 406, 406, 447, 447, 466, 466, 517, 517, 576, 576, 633, 633, 709, 709], "q = (1/2, 1/2, 1/2)": [68, 95, 95, 97, 110, 122, 145, 161, 164, 164, 182, 186, 191, 202, 236, 243, 250, 251, 276, 276, 292, 294, 311, 318, 319, 323, 399, 410, 415, 421, 426, 427, 441, 461, 495, 496, 614, 620, 632, 635, 700, 709], "q = (1, 0, 1/2)": [86, 86, 98, 98, 118, 118, 154, 154, 178, 178, 190, 190, 199, 199, 217, 217, 228, 228, 288, 288, 304, 304, 305, 305, 325, 325, 394, 394, 433, 433, 448, 448, 465, 465, 499, 499, 580, 580, 629, 629, 707, 707]}, "dispersion_cm-1": {"(ζ, 0, 0)": {"ζ = 0": [0, 0, 0, 47, 65, 76, 141, 154, 160, 165, 197, 201, 210, 221, 238, 239, 256, 265, 275, 297, 300, 309, 322, 325, 333, 335, 359, 369, 371, 420, 426, 428, 450, 465, 529, 536, 576, 577, 594, 626, 699, 800], "ζ = 1/2*": [42, 48, 59, 79, 79, 119, 138, 152, 156, 170, 185, 197, 202, 220, 232, 239, 257, 264, 276, 277, 296, 303, 308, 313, 324, 329, 361, 368, 414, 421, 425, 431, 473, 474, 529, 547, 577, 581, 597, 626, 679, 768], "ζ = 1": [55, 64, 68, 78, 104, 108, 136, 157, 163, 170, 195, 197, 208, 220, 225, 236, 251, 261, 263, 273, 298, 300, 300, 308, 326, 333, 363, 367, 374, 428, 433, 467, 473, 506, 529, 538, 577, 585, 603, 626, 698, 701]}, "(0, ζ, 0)": {"ζ = 0": [0, 0, 0, 47, 65, 76, 141, 154, 160, 167, 201, 202, 221, 236, 238, 239, 262, 266, 275, 297, 298, 309, 320, 322, 325, 335, 359, 369, 371, 420, 426, 428, 450, 465, 529, 537, 576, 594, 626, 678, 686, 715], "ζ = 1/2*": [59, 69, 83, 96, 100, 134, 147, 151, 164, 177, 186, 188, 203, 222, 229, 237, 240, 248, 252, 258, 299, 308, 312, 315, 325, 330, 369, 370, 402, 404, 420, 450, 458, 465, 531, 532, 600, 602, 620, 676, 689, 698], "ζ = 1": [55, 64, 68, 78, 104, 108, 136, 157, 163, 170, 195, 197, 208, 220, 225, 236, 251, 261, 263, 273, 298, 300, 300, 308, 326, 333, 363, 367, 374, 428, 433, 467, 473, 506, 529, 538, 577, 585, 603, 626, 698, 701]}, "(0, 0, ζ)": {"ζ = 0": [0, 0, 0, 47, 65, 76, 143, 160, 165, 169, 197, 201, 210, 221, 238, 239, 256, 265, 268, 275, 297, 300, 309, 325, 335, 355, 359, 371, 420, 426, 428, 450, 451, 465, 536, 575, 577, 582, 594, 626, 699, 720], "ζ = 1/4*": [50, 54, 54, 70, 80, 86, 134, 156, 169, 171, 181, 183, 204, 217, 235, 250, 252, 256, 273, 282, 302, 310, 311, 326, 328, 343, 374, 381, 412, 419, 438, 449, 456, 468, 521, 549, 575, 577, 618, 632, 701, 717], "ζ = 1/2": [63, 63, 93, 93, 100, 100, 142, 142, 151, 151, 195, 195, 201, 201, 217, 217, 259, 259, 294, 294, 314, 314, 318, 318, 325, 325, 389, 389, 406, 406, 447, 447, 466, 466, 517, 517, 576, 576, 633, 633, 709, 709]}}, "density_of_states": {"bin_width_cm-1": 40, "percent_of_modes": [0, 5, 7, 8, 10, 8, 9, 11, 5, 4, 9, 6, 3, 2, 3, 6, 1, 3, 1, 0]}, "mean_frequency_cm-1": 324, "mean_frequency_by_element_cm-1": {"Ca": 239, "Al": 460, "F": 314}, "debye_temperature_of_the_mean_frequency_K": 622, "widest_gap_cm-1": 0, "zero_point_energy_meV_per_atom": 60.3, "vibrational_free_energy_meV_per_atom": {"50 K": 60, "100 K": 58, "200 K": 48, "298 K": 30, "600 K": -62, "1000 K": -240}, "vibrational_entropy_J_per_K_mol_atoms": {"50 K": 1.5, "100 K": 5.3, "200 K": 13.9, "298 K": 21.1, "600 K": 36.5, "1000 K": 48.7}, "isochoric_heat_capacity_J_per_K_mol_atoms": {"50 K": 3.1, "100 K": 8.6, "200 K": 16.2, "298 K": 19.9, "600 K": 23.4, "1000 K": 24.4}, "isochoric_specific_heat_at_298_K_J_per_g_K": 0.859, "mean_on_site_force_constant_N_per_m": {"Ca": 158, "Al": 395, "F": 144}, "rms_displacement_along_one_axis_at_298_K_Å": {"Ca": 0.081, "Al": 0.075, "F": 0.123}, "rms_displacement_along_one_axis_at_0_K_Å": {"Ca": 0.046, "Al": 0.044, "F": 0.066}, "rms_displacement_by_axis_at_298_K_Å": {"Ca": {"a": 0.079, "b": 0.084, "c": 0.082}, "Al": {"a": 0.076, "b": 0.075, "c": 0.074}, "F": {"a": 0.125, "b": 0.123, "c": 0.119}}}, "ground_state": {"method": "r²SCAN", "program": "dft", "energy_above_hull_meV_per_atom": 5, "magnetic_order": "none"}, "notes_on_the_results": {"notes": ["The zone's boundary is listed only where a wave doubles the cell. The softest mode there has 100% of its kinetic energy on F. F moves furthest.", "The spectrum has no gap wider than 6 cm⁻¹."]}, "run_times": {"this_property": ["r²SCAN single point, 27 runs (14 atoms, 72 k-points): 11 to 22 s each on 4 vCPUs (AMD EPYC), summing to 7.6 min.", "r²SCAN single point, 81 runs (28 atoms, 36 k-points): 7 to 28 s each on 16 vCPUs, summing to 17 min.", "r²SCAN DFPT permittivity and Born charges with their ground state (14 atoms, 60 k-points, further k-points of its own for the field's response): 8 s on 16 vCPUs (AMD EPYC).", "phonopy, phonon spectrum and thermal properties from given force constants (14 atoms): 12 s on 4 vCPUs (Intel Xeon).", "phonopy, phonon density of states from given force constants (14 atoms): 5 s on 4 vCPUs (Intel Xeon).", "phonopy, phonon dispersion from given force constants (14 atoms): 2 s on 4 vCPUs (Intel Xeon).", "Together these used 5.1 vCPU-hours."]}}